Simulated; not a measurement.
{"material": "amorphous Hf₄₄La₃₇Al₁₉ oxide", "family": "amorphous high-κ oxides", "design": {"base": "Hf", "second": "Al", "second_percent": 19, "third": "La", "third_percent": 37, "fourth": null, "fourth_percent": 0, "nitrogen": 0}, "nominal_atomic_percent": {"Al": 6.99, "Hf": 16.18, "La": 13.6, "O": 63.24}, "method": "The learned potential PET-MAD-S 1.6 cooled 6 melts of about 99 atoms (starting temperature 4300 to 4500 K) at 95 to 99 K/ps, with its pressure corrected to DFT's, to 45% of their starting temperature, and then to 300 K in a few ps. r²SCAN+rVV10 then relaxed each glass's atoms and volume at 0 K. Springs kept the hot anions from pairing. So fast a quench leaves more disorder than a real glass has, and the composition may really crystallise or unmix. VASP then calculated the cells in r²SCAN+rVV10 at one k-point, without spin. A cell counts as relaxed if no force is over 0.15 eV/Å. A learned potential proposes how the ions follow a strain or a field, and directions in which it slides are pinned. That can leave one cell's modulus a fifth too high. The moduli are Voigt's averages, an upper bound. Neighbours are counted within 1.32 times the cation's usual distance to its three nearest anions, and their means are over the cations. The mean bond length averages each kind of bond's median. The formation energy is from the elements' crystals and molecules, whose runs had their own cutoff and k-meshes, with no correction. The electrons' responses are plain r²SCAN's. The spectrum is of independent electrons on a finer mesh, with the empty bands raised by HSE06's shift. Tauc's line is fitted where α is 30,000 to 200,000 per cm, and no gap is given where it ends well below the cells' lowest transitions. The index is at 633 nm, from ε∞ in a finite field, with that spectrum's dispersion.", "check_against_measurements": {"summary": "Against measurements on dense films and bulk glasses of oxides and oxynitrides, this method's mean error, and its root-mean-square error in a change, were: density 1% low and 5% (45 cases); Young's modulus 18% low and 21% (29 cases); index 1% high and 3% (34 cases); dielectric constant κ 3% low and 37% (76 cases); Tauc gap 13% low and 23% (31 cases, and 1 with no value). Over amorphous materials of all sorts, they were 1% high and 2% for 50 bond lengths, and 1% high and 13% for 53 coordination numbers. No formation energy or thermal conductivity was compared.", "properties": {"density": {"bar": "met", "least_change_taken_as_resolved": "12%"}, "Young's modulus": {"bar": "missed, with an error in a change of 21% (23% among films), against a bar of 11% and 64% for predicting no change", "least_change_taken_as_resolved": "26%"}, "refractive index": {"bar": "missed, with an error in a change of 4.1% among films, against a bar of 3.5% and 19% for predicting no change", "least_change_taken_as_resolved": "7%"}, "dielectric constant κ": {"bar": "missed, with an error in a change of 37% (45% among films), against a bar of 15% and 90% for predicting no change", "least_change_taken_as_resolved": "57%"}, "Tauc gap": {"bar": "missed, with an error in a change of 23%, against a bar of 9% and 39% for predicting no change", "least_change_taken_as_resolved": "26%"}, "mean bond length": {"bar": "missed, with an error in a change of 2.7% among films, against a bar of 2% and 22% for predicting no change", "least_change_taken_as_resolved": "4%"}, "mean coordination number": {"bar": "missed, with an error in a change of 13% (15% among films), against a bar of 10% and 69% for predicting no change", "least_change_taken_as_resolved": "17%"}}}, "known_limit": "In the comparison with measurements, five of nine films with much La or Zr had a calculated κ of 1.6 to 1.8 times the measured one, though two of LaLuO₃ had a third too little. So a rise in κ that comes from adding either may not be real.", "density_g_per_cm3": {"mean": 7.177, "standard_error": 0.068, "cells": 6}, "youngs_modulus_gpa": {"mean": 109.182, "standard_error": 3.057, "cells": 6}, "refractive_index": {"mean": 2.005, "standard_error": 0.01, "cells": 4}, "static_dielectric_constant": {"mean": 19.354, "standard_error": 0.603, "cells": 4}, "tauc_gap_ev": {"mean": 5.545, "standard_error": 0.059, "cells": 4}, "mean_coordination": {"mean": 6.147, "standard_error": 0.05, "cells": 6}, "mean_bond_length_angstrom": {"mean": 2.233, "standard_error": 0.007, "cells": 6}, "formation_energy_ev_per_atom": {"mean": -3.676, "standard_error": 0.008, "cells": 6}, "reuss_lower_bound_on_youngs_modulus_gpa": 97.569, "neighbours": {"Al": {"O": {"number": 4.366, "median_distance_angstrom": 1.784}}, "Hf": {"O": {"number": 5.979, "median_distance_angstrom": 2.081}}, "La": {"O": {"number": 7.247, "median_distance_angstrom": 2.518}}, "O": {"Al": {"number": 0.477, "median_distance_angstrom": 1.784}, "Hf": {"number": 1.531, "median_distance_angstrom": 2.081}, "La": {"number": 1.565, "median_distance_angstrom": 2.518}}}, "spectrum": {"note": "Near and below the gap it includes the defect states that so fast a quench leaves.", "photon_energy_ev": [4.5, 5.0, 5.5, 6.0, 6.5, 7.0, 7.5, 8.0, 8.5], "epsilon_2": [0.0, 0.0, 0.024, 0.308, 1.179, 2.667, 3.813, 4.311, 4.581]}, "notes_on_the_results": {"remarks": ["HSE06's highest filled and lowest empty levels at Γ, which may be a defect's, lie 5.31, 5.30, 5.32, 5.38 eV apart in the cells. It puts the six levels on each side of the gap 1.16 eV further apart, on average, than r²SCAN does.", "Tauc's line is fitted to the cells' mean r²SCAN spectrum of independent electrons, raised by that much, where α is 30,000 to 200,000 cm⁻¹. α first reaches 10,000 cm⁻¹ at 5.70 eV and 100,000 cm⁻¹ at 6.35 eV.", "The cells' own indices are 2.010, 2.001, 2.029, 1.981, and those cells' mean density is 7.201 g/cm³."]}, "run_times": ["melt and quench on the learned potential PET-MAD-S 1.6 (with VASP's single points, to correct its pressure), 6 runs (98 to 103 atoms): 3,950 to 6,711 s each on 4 vCPUs (AMD EPYC, Intel Xeon).", "r²SCAN+rVV10 relaxation in VASP, 6 runs (98 to 103 atoms): 495 to 1,494 s each on 16 vCPUs (AMD EPYC, Intel Xeon).", "r²SCAN response to a field in VASP, 4 runs (98 atoms): 2,102 to 3,294 s each on 16 vCPUs (AMD EPYC).", "r²SCAN+rVV10 force constants in VASP, 4 runs (98 atoms): 948 to 1,535 s each on 16 vCPUs (AMD EPYC, Intel Xeon).", "r²SCAN+rVV10 elastic constants in VASP, 6 runs (98 to 103 atoms): 1,423 to 3,189 s each on 16 vCPUs (AMD EPYC, Intel Xeon).", "HSE06 levels in VASP, 4 runs (98 atoms): 256 to 419 s each on 16 vCPUs (AMD EPYC, Intel Xeon).", "r²SCAN optical spectrum in VASP, 4 runs (98 atoms): 607 to 1,247 s each on 16 vCPUs (AMD EPYC, Intel Xeon)."]}